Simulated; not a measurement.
{"formula": "CaLaAl3O7", "space_group": "P2_1", "property": "elastic stiffness", "method": {"name": "r²SCAN, from the stresses under strains of about 1% with the atoms relaxed, at 0 K", "program": "dft", "known_error": "In our tests of r²SCAN on semiconductors and insulators without moments, the bulk modulus was typically 6% from the measured one (167 crystals), and the shear modulus 4%, mostly too high (57)."}, "notes": ["The constants are the independent ones, in Voigt's notation, with x along a and y in the plane of a and b.", "The first three moduli are a polycrystal's, as Hill's means of Reuss's and Voigt's bounds, and they give the sound speeds and the Debye temperature. The hydrostatic bulk modulus is a single crystal's, in the limit of zero pressure. The minimum conductivity is Cahill's estimate of what vibrations alone would carry in the same solid fully disordered, at high temperature, and isn't the crystal's.", "An elastically stable crystal can still have unstable vibrations.", "The remaining notes are on the crystal's structure and ground state.", "The gap in r²SCAN is typically 20 to 30% too narrow, by our tests."], "caution": "The crystal's structure or ground state is in some doubt; see the notes after the results.", "structure": {"cell": {"a": 5.158, "b": 7.807, "c": 7.796, "beta": 90.33}, "sites": [["Ca", "2a", 0.0209, 0, 0.4196], ["La", "2a", 0.0043, 0.6762, 0.0959], ["Al", "2a", 0.4636, 0.194, 0.5991], ["Al", "2a", 0.4579, 0.4813, 0.8853], ["Al", "2a", 0.5007, 0.8364, 0.757], ["O", "2a", 0.2064, 0.9734, 0.1057], ["O", "2a", 0.2004, 0.6922, 0.3877], ["O", "2a", 0.3109, 1.0043, 0.6728], ["O", "2a", 0.298, 0.4148, 0.0762], ["O", "2a", 0.3174, 0.233, 0.4002], ["O", "2a", 0.3061, 0.6799, 0.8534], ["O", "2a", 0.3183, 0.3487, 0.7311]], "relaxed_in": "r²SCAN", "starting_structure": "a calculated one from the Materials Project"}, "values": {"bulk_modulus_GPa": 119, "shear_modulus_GPa": 55.9, "young_modulus_GPa": 145, "poisson_ratio": 0.3, "elastically_stable": true, "elastic_constants_GPa": {"C11": 198, "C12": 70.2, "C13": 70.8, "C22": 209, "C23": 90.6, "C33": 204, "C44": 77.3, "C55": 46.6, "C66": 38.3, "C15": 2.1, "C25": 5.4, "C35": -1.3, "C46": 3.5}, "density_g_per_cm3": 3.93, "hydrostatic_bulk_modulus_GPa": 119, "bulk_modulus_bounds_GPa": [119, 119], "shear_modulus_bounds_GPa": [54.0, 57.8], "universal_anisotropy_index": 0.36, "bulk_over_shear_modulus": 2.13, "young_moduli_along_x_y_z_GPa": [165, 160, 155], "linear_compressibilities_along_x_y_z_per_TPa": [3.19, 2.58, 2.64], "longitudinal_sound_speed_km_per_s": 7.02, "transverse_sound_speed_km_per_s": 3.77, "mean_sound_speed_km_per_s": 4.21, "debye_temperature_K": 532, "minimum_lattice_thermal_conductivity_W_per_m_K": 1.5}, "ground_state": {"method": "r²SCAN", "program": "dft", "energy_above_hull_meV_per_atom": 10, "magnetic_order": "none"}, "notes_on_the_results": {"notes": ["The remaining notes are on the crystal's structure and ground state.", "Learned potentials relaxed some other structures of this formula and put them higher, and DFT didn't calculate them, so one may still be lower."]}, "run_times": {"this_property": ["r²SCAN relaxation in a fixed cell for the elastic constants, 9 runs (24 atoms, 60 k-points): from 19 s (3 steps) to 47 s (6 steps) on 16 vCPUs (AMD EPYC), summing to 5.0 min."]}}